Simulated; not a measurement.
{"formula": "Ca2Cu3AuSn4", "space_group": "P-4m2", "property": "Mössbauer parameters", "of": {"nucleus": "197Au"}, "method": {"name": "r²SCAN", "program": "dft", "known_error": "Those of linear gold(I) were 11 to 38% too small, and those of square-planar gold(III) up to 1.9 mm/s off, most of all where the measured one is near zero."}, "notes": ["Spin–orbit coupling is left out, which can move the gradients at and beside Au and Sn. In our tests it moved some heavy elements' by next to nothing, and Bi's in Bi₂Se₃ by over half.", "The line was fitted to shifts from −1.47 to +2.45 mm/s, so one outside that range may be further off.", "The remaining notes are on the crystal's structure and ground state.", "r²SCAN puts grey tin, the reference for Sn, about 0.1 eV per atom too far below white tin, the metal (against the real difference in Mehl et al., arXiv:2010.07168). So a metal's formation energy can be about 0.1 eV too high for each Sn atom, as our fit to measured intermetallics also finds, with a wide scatter. That changes its energy above the hull only where elemental Sn is a competing phase."], "structure": {"cell": {"a": 4.475, "c": 10.877}, "sites": [["Ca", "2g", 0, 0.5, 0.2394], ["Cu", "1a", 0, 0, 0], ["Cu", "2g", 0, 0.5, 0.6318], ["Au", "1b", 0.5, 0.5, 0], ["Sn", "1c", 0.5, 0.5, 0.5], ["Sn", "1d", 0, 0, 0.5], ["Sn", "2g", 0, 0.5, 0.8628]], "relaxed_in": "r²SCAN", "starting_structure": "a calculated one from the Alexandria database"}, "values": {"sites": {"Au": {"isomer_shift_mm_per_s": null, "quadrupole_splitting_mm_per_s": -0.33, "Vzz_1e21_V_per_m2": -3.13, "asymmetry": 0, "Vzz_axis": "along c"}}}, "ground_state": {"method": "r²SCAN", "program": "dft", "energy_above_hull_meV_per_atom": 59, "magnetic_order": "none"}, "notes_on_the_results": {"notes": ["The parameters are for atoms at rest. Velocities are for the γ ray of 77.3 keV. The splitting has the sign of eQVzz, for the ground level's tabulated quadrupole moment Q of +547 mb (Stone, IAEA, INDC(NDS)-0833, 2021).", "At Au the isomer shift comes out as +2.82 mm/s.", "At Au, a coarser mesh of k-points changes the quadrupole splitting by 0.04 mm/s.", "By Löwdin's projections in the DFT code, Au's d orbitals hold 9.64 electrons, and dxy + dx²−y² − (dxz + dyz)/2 − dz² is +0.02, with z along the axis of Vzz. These counts move charge from anions to cations, so they compare only between sites with like neighbours, and to about 0.03 electron. A positive imbalance makes Vzz more positive, but uneven p orbitals, which aren't counted, often outweigh it.", "The isomer shift is against a source in Pt, from the density at the nucleus by a straight line that is fitted to the measured shifts of 12 sites. It misses those by nearly a fifth of their range, so the shift isn't given as a value."]}, "run_times": {"this_property": ["r²SCAN single point with electric field gradients (10 atoms, 1,960 k-points): 2.3 min on 4 vCPUs (Intel Xeon).", "r²SCAN single point with electric field gradients on a coarser k-mesh as a check (10 atoms, 784 k-points): 1.7 min on 4 vCPUs (Intel Xeon).", "r²SCAN single point (10 atoms, 384 k-points): 48 s on 4 vCPUs (AMD EPYC).", "Together these used 19 vCPU-minutes."]}}